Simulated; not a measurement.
{"formula": "SrWNiP2", "space_group": "I-4m2", "property": "Bader charges", "method": {"name": "r²SCAN, with Bader's analysis of the density", "program": "our DFT code", "known_error": "In our tests on over 100 crystals, our DFT code's and VASP's mean charges of an element differed by 0.01 e in the median, and by about 0.3 e at most, in perchlorates, where our DFT code's match a calculation with all the electrons."}, "notes": ["A Bader charge is not an oxidation state: in a salt it's usually smaller, and in an alloy it also counts how the atoms share the space.", "Our own script averages the atoms' charges, and gives any maximum of the density on a bond between two like atoms of a non-metal or metalloid to those atoms.", "Electrons between the atoms, as in an electride, count as an atom's unless the density has a maximum there.", "The values leave out spin–orbit coupling."], "structure": {"cell": {"a": 3.901, "c": 12.24}, "sites": [["Sr", "2a", 0, 0, 0], ["W", "2c", 0, 0.5, 0.25], ["Ni", "2d", 0, 0.5, 0.75], ["P", "4e", 0, 0, 0.3553]], "relaxed_in": "r²SCAN", "starting_structure": "a calculated one from the Alexandria database"}, "values": {"mean_charges_e": {"Sr": 1.44, "W": 0.79, "Ni": 0.01, "P": -1.12}, "mean_basin_volumes_Å3": {"Sr": 18.9, "W": 16.4, "Ni": 12.7, "P": 22.5}}, "ground_state": {"method": "r²SCAN", "program": "our DFT code", "energy_above_hull_meV_per_atom": 41, "magnetic_order": "none"}, "run_times": {"this_property": ["Our DFT code, r²SCAN single point with Bader charges (5 atoms, 972 k-points): 19 s on 4 vCPUs (AMD EPYC)."]}}